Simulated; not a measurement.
{"film": "amorphous In–Ga–Zn oxide (In:Ga:Zn = 3:1:1)", "defect": "one H in an oxygen vacancy", "method": "Plane-wave PAW DFT in VASP 6.6.1, with the potentials In_d, Ga_d_GW, Zn, O and H, at 450 eV, in a periodic amorphous cell of about 72 metal atoms, made self-consistent at the one k-point (¼, ¼, ¼). Each run begins with a rough one in PBEsol, which in a charged cell gives a BRMIX warning, as it starts from neutral atoms. Every run is a single point at a structure that r²SCAN relaxed in our DFT code, in a cell that a learned potential had quenched. A defect's structure is a minimum from a search about one site. It needn't be the lowest there, nor its charge the stable one. The cell has one defect for about 100 O, and a uniform background cancels any charge. Its O are matched to the perfect film's by the least movement, which also names any vacant site, and a distance from the defect is from the nearest of that site and its H. r²SCAN and LAK are meta-GGAs, and HSE06 is a screened hybrid. A shift is a core electron's binding energy, as XPS sees it, less its element's mean in the perfect cell. An initial-state shift has no hole, and is that of the depth of r²SCAN's 1s level, for the metals too. A shift with the hole comes from the cost in total energy of taking an electron from one atom's O 1s, In 3d, Ga 2p or Zn 2p shell and out of the cell, while the valence electrons relax, without spin, and the atoms and the other core electrons are held. That cost less the 1s level's depth is set against its mean over eight O, or two atoms of that metal, drawn at random from the perfect cell, and the difference is added to the initial-state shift. A defect's cell is aligned with the perfect one on the levels of the half of the atoms that lie furthest from the defect. The atoms described are any hydroxyl's O, the nearest metal to any H on metal and, where electrons are trapped, the nearby metal or pair of metals whose spheres gain most s electrons in r²SCAN. Beside an H, those must also match the metals that hold the electrons in our DFT code. If that leaves no O or no metal, the most changed one is added, which is that within 4 Å whose 1s level the defect moves most, up or down. In, Ga and Zn count as bonded to O within 2.65, 2.35 and 2.5 Å, and to H within 2.45, 2.2 and 2.25, and H to O within 1.3.", "film's_making": "The film is modelled by 8 cubic, periodic and stoichiometric cells of 168 atoms, with no surface and no hydrogen of their own. A learned potential cooled each from a melt, at 10 K/ps from 1,900 to 700 K, at no pressure. r²SCAN relaxed the cells to zero pressure, though a cube keeps a shear stress of about 1 GPa, and aged them: it put a vacancy (neutral, and +2) or a proton at each O, or a hydride beside each metal atom, relaxed, undid that and relaxed again, and kept any form that was over 0.04 eV lower with no O–O or metal–metal bond. A wider search can still find lower ones. A sputtered or ALD film isn't made so, and its structure may differ.", "known_errors": "An initial-state shift can have the wrong sign beside a defect: in our first 450 or so defects, r²SCAN's hole added 0.4 to 1.0 eV at a hydroxyl, and took 0.3 to 1.0 eV from a metal with trapped electrons, 0.2 ± 0.1 from a hydride's metal and 0.1 ± 0.2 from an O beside a vacancy. Beside a charged defect that was alone, with no free carriers, the shifts would be roughly 0.2 eV higher for each positive charge and lower for each negative one, which can be 100% of them, and that isn't added. The few drawn atoms leave the zero of the shifts with a hole unsure by about 0.04 eV, or 8% of a shift of 0.5 eV. In five defects' cells, a cutoff of 600 eV or four k-points moved r²SCAN's shifts by at most 0.01 eV, or 2% of their mean size. Between gases, such shifts were within about 5% of those of PySCF with all electrons, though each metal had only two or three gases. No larger cell was tried, and no second code has repeated a film.", "lab_check": "Against hydroxyls' measured O 1s shifts in eight crystalline hydroxides and oxyhydroxides, r²SCAN's were 14% (0.16 eV) off on average, mostly too small, which passes our bar of 25%. LAK's and HSE06's were 12% off. In amorphous InGaZnO₄, ZnGa₂O₄ and ZnAl₂O₄, seven separations of O 1s from a metal's line, less the same in that metal's own oxide, were 92% (0.23 eV) off in r²SCAN, which misses that bar, though the sources themselves scatter by 0.1 to 0.3 eV. The shifts of metal–metal bonds in GaSe and InSe had the right sign and were 33% too small, but are too few for a test. No shift at a vacancy or a hydride was checked.", "series": "XPS shifts: single H atoms in oxygen vacancies in amorphous In–Ga–Zn oxide (In:Ga:Zn = 3:1:1)", "cell": {"name": "cell 6, site 84", "atoms_with_no_defect": "In42 Ga14 Zn14 O98", "side_Å": 13.04, "film's_density_g/cm³": 6.27}, "charge": "−1", "hydrogen_is": "H on metal", "metals_about_the_vacant_site_in_the_perfect_film": "In4", "atoms_within_4_Å_of_the_defect_or_described_below,_by_their_numbers_in_this_cell,_xyz_in_Å": "the vacant site: -0.03 -0.40 -0.12; H 167: 0.00 0.00 0.00; In 22: -1.69 0.90 -0.66; In 16: 1.63 0.88 -1.00; In 36: -0.26 -1.76 1.92; In 15: -0.21 -2.09 -2.06; O 84: -1.32 -0.29 -2.38; O 97: 0.01 2.12 -1.62; O 165: 1.37 -0.48 -2.59; O 115: 1.34 -2.89 -0.97; O 134: -1.83 -0.21 2.40; O 98: -1.56 2.55 0.72; O 131: 2.77 1.36 0.56; O 105: 2.05 -1.14 2.41; O 86: -2.06 -2.90 -1.24; O 78: 0.40 1.90 2.90; Ga 55: 0.80 -3.72 0.58; O 136: -3.52 -0.08 -0.19; Ga 43: -0.25 3.53 -0.37; In 29: -0.01 0.92 -3.62; In 26: -1.74 1.94 2.83; O 101: -2.28 -2.84 1.88; In 28: 2.07 2.78 1.99", "about_this_form": ["A wider search in r²SCAN has since found a lower form at this site and charge.", "In r²SCAN this form's highest filled level lies over the conduction edge or within 0.3 eV of it, so in a larger cell the band may take its electrons.", "Its H is bonded as at charge +1, and metals nearby trap the two further electrons. Except in Ga-rich films with no In, such forms nearly always lie over their site's form at +1 in HSE06, even with the Fermi level at the conduction edge."], "atoms": [{"line": "O 1s of atom 105", "is": "the most changed O within 4 Å", "neighbours_(and_how_many_O_each_metal_has)": "In at 2.20 Å (6 O), In at 2.25 Å (6 O), In at 2.34 Å (6 O), In at 2.44 Å (4 O)", "from_the_defect_Å": 3.35, "in_the_perfect_film": "In at 2.14 Å (5 O), In at 2.32 Å (6 O), In at 2.34 Å (6 O), In at 2.41 Å (6 O)", "moved_from_there_Å": 0.22, "initial-state_shift_in_r²SCAN_eV": -0.67, "of_which_the_change_from_the_perfect_film_eV": -0.56, "shift_with_the_hole_eV": {"r²SCAN": -1.1, "LAK": -1.12, "HSE06": -1.15}}, {"line": "In 3d of atom 22", "is": "the nearest metal to an H on metal", "neighbours": "O at 2.13, 2.13, 2.16, 2.20 and 2.31 Å; H at 2.02 Å; nearest metal Ga at 3.02 Å", "from_the_defect_Å": 2.02, "in_the_perfect_film": "O at 2.13, 2.14, 2.18, 2.20, 2.22 and 2.26 Å; nearest metal Ga at 3.00 Å", "moved_from_there_Å": 0.03, "initial-state_shift_in_r²SCAN_eV": 0.44, "of_which_the_change_from_the_perfect_film_eV": 0.41, "shift_with_the_hole_eV": {"r²SCAN": 0.3, "LAK": 0.32, "HSE06": 0.3}}, {"line": "In 3d of atom 36", "is": "a metal with a share of the trapped electrons", "neighbours": "O at 2.22, 2.25, 2.29 and 2.44 Å; nearest metal Ga at 2.60 Å", "from_the_defect_Å": 2.46, "in_the_perfect_film": "O at 2.10, 2.12, 2.14, 2.26 and 2.26 Å; nearest metal Ga at 3.19 Å", "moved_from_there_Å": 0.43, "s_electrons_gained_in_r²SCAN": 0.2, "initial-state_shift_in_r²SCAN_eV": 0.41, "of_which_the_change_from_the_perfect_film_eV": -0.04, "shift_with_the_hole_eV": {"r²SCAN": -0.16, "LAK": -0.12, "HSE06": -0.19}}, {"line": "Ga 2p of atom 55", "is": "a metal with a share of the trapped electrons", "neighbours": "O at 1.84, 1.87 and 1.87 Å; nearest metal In at 2.60 Å", "from_the_defect_Å": 3.5, "in_the_perfect_film": "O at 1.89, 1.90, 1.93, 2.09 and 2.17 Å; nearest metal Zn at 2.83 Å", "moved_from_there_Å": 1.68, "s_electrons_gained_in_r²SCAN": 0.14, "initial-state_shift_in_r²SCAN_eV": 0.18, "of_which_the_change_from_the_perfect_film_eV": 0.07, "shift_with_the_hole_eV": {"r²SCAN": -0.37, "LAK": -0.42, "HSE06": -0.39}}], "other_atoms_within_4_Å": {"columns": "the atom (and its neighbours), its distance from the defect in Å, its initial-state shift in r²SCAN, and the change in that from the perfect film, in eV", "rows": ["In 16 (4 O and 1 H, was 5 O) 2.11 0.68 0.36", "In 15 (5 O, was 6 O) 2.58 0.27 0.33", "O 84 (In3Zn) 2.61 0.35 0.43", "O 97 (In3Ga) 2.67 0.57 0.13", "O 165 (In3Ga) 2.84 0.80 0.17", "O 115 (InGaZn) 2.97 0.07 0.33", "O 134 (In3Ga) 3.02 0.26 0.19", "O 98 (In3Ga) 3.08 0.64 0.08", "O 131 (In3Ga) 3.14 0.18 0.03", "O 86 (In2Ga, was In3Ga) 3.41 0.13 -0.12", "O 78 (In3) 3.49 -0.04 0.02", "O 136 (In4) 3.51 0.44 0.02", "Ga 43 (4 O) 3.56 0.47 0.10", "In 29 (6 O) 3.74 0.17 0.12", "In 26 (6 O) 3.85 0.03 0.05", "O 101 (In2Ga) 3.87 -0.39 -0.42", "In 28 (5 O) 3.99 0.08 0.04"]}, "initial-state_shifts_in_r²SCAN_of_the_cell's_97_O": {"mean_change_from_the_perfect_film_of_the_12_within_4_Å_eV": 0.03, "greatest_eV": {"here": 0.8, "at_the_same_sites_in_the_perfect_film": 0.77}, "number_over_+0.8_eV": {"here": 0, "at_the_same_sites_in_the_perfect_film": 0}}, "rough_addition_to_the_shifts_beside_the_defect_if_it_were_alone,_with_no_background_or_free_carriers,_as_a_point_charge_in_the_film's_calculated_static_permittivity_eV": -0.19, "mean_seconds_for_one_hole_on_16_vCPUs,_with_the_last_two_starting_from_r²SCAN's_orbitals": {"the start in PBEsol": 252, "r²SCAN": 440, "LAK": 529, "HSE06": 2835}, "run_times": ["r²SCAN ground state, with core levels and field gradients, in VASP, 2 runs (168 atoms): 669 to 889 s each on 16 vCPUs (Intel Xeon).", "single points with a core hole in r²SCAN, then LAK, then HSE06, in VASP, 4 runs (168 atoms): 3,262 to 4,909 s each on 16 vCPUs (AMD EPYC, Intel Xeon).", "LAK ground state, with core levels and field gradients, in VASP (168 atoms): 940 s on 16 vCPUs (Intel Xeon).", "HSE06 ground state, with core levels and field gradients, in VASP (168 atoms): 3,065 s on 16 vCPUs (Intel Xeon)."]}